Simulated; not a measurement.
{"series": "The Ni vacancy on Ni3Si (L12)", "what_changes": "the face", "about": "These values are gathered from the members' own records, and the series may have further members that aren't given here. A pair of members is compared in the methods that have both. The methods disagree on it if two put it in opposite orders, each by more than any stated margin, and it's otherwise too close to tell if one is within that margin. Signs are counted likewise. A percentage is null where the mean size is within the margin. Agreement between methods doesn't show that they're right.", "quantities": [{"quantity": "its migration barrier in the easiest direction, in eV", "methods_and_checks": ["Plane-wave DFT, on the structures of each member's meta-GGA, which began from a learned potential's search. PBEsol and RPBE are single points. A migration barrier is the highest saddle of the lowest route found on which the defect advances without end, over the lowest form that has the same atoms, which needn't lie on that route. The faces are bare and relaxed, and are ideal cuts unless a note says otherwise. A plane's energy here is the mean of an ideal cut's two sides, so a single face of another plane can be lower. This method missed its lab check. The main method differed from 11 measured barriers of a metal's own adatom, on faces of Al, Cu, Ir, Rh and W, by 22% on average (9 too high), and gave no value for 1 more. Our limit for passing is 20%. Vacancies, formation energies and compounds' faces are unchecked."], "members": [{"member": "(110)"}, {"member": "(111)"}]}, {"quantity": "its activation energy in the easiest direction, with its effective formation from the bulk at the exact composition, in eV", "methods_and_checks": ["Plane-wave DFT, on the structures of each member's meta-GGA, which began from a learned potential's search. PBEsol and RPBE are single points. A migration barrier is the highest saddle of the lowest route found on which the defect advances without end, over the lowest form that has the same atoms, which needn't lie on that route. The faces are bare and relaxed, and are ideal cuts unless a note says otherwise. A plane's energy here is the mean of an ideal cut's two sides, so a single face of another plane can be lower. This method missed its lab check. The main method differed from 11 measured barriers of a metal's own adatom, on faces of Al, Cu, Ir, Rh and W, by 22% on average (9 too high), and gave no value for 1 more. Our limit for passing is 20%. Vacancies, formation energies and compounds' faces are unchecked."], "members": [{"member": "(110)"}, {"member": "(111)"}]}]}